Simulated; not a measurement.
{"formula": "La3Mo4O16F", "space_group": "P-1", "property": "refractive index and optical absorption", "method": {"name": "r²SCAN by independent particles, moved to HSE06's gap, without excitons, local fields, phonons or spin–orbit coupling", "program": "dft", "known_error": "In our tests on 54 crystals with direct gaps over 1.2 eV, it missed the refractive index measured below the gap by 3% on average, while Abbe numbers were about a quarter too high, and absorption near the edge was often only half the measured."}, "notes": ["r²SCAN misplaces the f levels of La, so the transitions from or to them are unreliable.", "The onsets share the error of HSE06's gap. In our tests on 35 oxides of early transition metals to which it gave over 4 eV, HSE06's gap was always wider than the measured one, mostly an edge of absorption, by 1.0 eV on average.", "Coordinates of k are in the reciprocal axes of the conventional cell.", "The remaining notes are on the crystal's structure and ground state.", "In a wide-gap oxide of Ti, V, Nb, Ta, Mo or W, the gap in r²SCAN is typically 0 to 15% below the measured edge of absorption, by our tests."], "values": {"refractive_index_at_long_wavelengths": 2.0, "electronic_permittivity": 3.98, "refractive_index_at_589_nm": 2.04, "refractive_index_at_589_nm_by_polarisation": {"nearly perpendicular to the ac plane": 1.99, "at 10° from c": 2.06, "at 20° from a": 2.07}, "birefringence_at_long_wavelengths": 0.072, "birefringence_at_589_nm": 0.078, "abbe_number": 30, "onset_of_direct_absorption_at_1_per_μm_eV": 5.17, "onset_above_band_gap_eV": 0.07, "onset_of_direct_absorption_at_10_per_μm_eV": 5.4, "direct_absorption_at_589_nm_per_μm": 0, "efficiency_of_an_ideal_solar_cell_0.5_μm_thick_by_direct_absorption_percent": 0.0}, "structure": {"cell": {"a": 7.255, "b": 7.461, "c": 14.74, "alpha": 102.36, "beta": 101.33, "gamma": 100.24}, "sites": [["La", "2i", 0.1085, 0.1643, 0.2389], ["La", "2i", 0.2162, 0.7206, 0.3774], ["La", "2i", 0.2797, 0.6555, 0.1052], ["Mo", "2i", 0.1603, 0.4255, 0.8309], ["Mo", "2i", 0.2286, 0.2598, 0.4883], ["Mo", "2i", 0.3089, 0.0918, 0.015], ["Mo", "2i", 0.4003, 0.9246, 0.6715], ["O", "2i", 0.0291, 0.7859, 0.2139], ["O", "2i", 0.0697, 0.2275, 0.5616], ["O", "2i", 0.0915, 0.5448, 0.9321], ["O", "2i", 0.1249, 0.543, 0.7412], ["O", "2i", 0.1429, 0.9613, 0.9081], ["O", "2i", 0.164, 0.4168, 0.4186], ["O", "2i", 0.191, 0.9176, 0.7151], ["O", "2i", 0.2086, 0.0572, 0.3921], ["O", "2i", 0.24, 0.3051, 0.0436], ["O", "2i", 0.2631, 0.9957, 0.1141], ["O", "2i", 0.3346, 0.8928, 0.5466], ["O", "2i", 0.3951, 0.388, 0.8611], ["O", "2i", 0.4349, 0.8498, 0.2765], ["O", "2i", 0.4505, 0.8272, 0.0001], ["O", "2i", 0.4635, 0.3375, 0.5595], ["O", "2i", 0.4752, 0.2444, 0.3], ["F", "2i", 0.2317, 0.4854, 0.2309]], "relaxed_in": "r²SCAN", "starting_structure": "a calculated one from the Materials Project"}, "ground_state": {"method": "r²SCAN", "program": "dft", "energy_above_hull_meV_per_atom": 8, "magnetic_order": "none"}, "notes_on_the_results": {"notes": ["Every transition is moved up by 1.09 eV, which makes the least direct gap 5.10 eV, as in HSE06. That is also its band gap, to within 0.02 eV.", "The transition across r²SCAN's least direct gap, at the zone-boundary point k = (0.5, −0.5, 0.5), is weak: its Kane energy 2|p|²/m is 0.12 eV, as a mean over polarisations. The first transition at that point whose mean Kane energy is 1 eV or more lies 0.54 eV higher.", "Some polarisation reaches 1 per μm at 5.10 eV, and at 5.21 eV all of them do, a spread of 0.11 eV. The first polarisation lies at 49° from a and the last at 32° from c, 81° apart.", "Up to 12 eV, the mean ε₂, smoothed, has peaks of 5.9 at 6.2 eV and 5.4 at 9.8 eV."]}, "run_times": {"this_property": ["HSE06 single point with band energies (48 atoms, 8 k-points, bands at 6 k-points): 66 s on 32 vCPUs (AMD EPYC).", "r²SCAN single point with independent-particle optics, 2 runs (48 atoms, 24 k-points): 74 s (1 k-point for the optics, 198 empty bands) and 22 min (265 empty bands) on 16 vCPUs (AMD EPYC).", "Together these used 6.9 vCPU-hours."]}}